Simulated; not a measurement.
{"formula": "AgPdZr2F11", "space_group": "C2/m", "property": "surface energy and band edges", "of": {"face": "(0 0 1)", "termination": "half a plane of AgF2, with F at 0.76 Å beneath it as cut"}, "method": {"name": "r²SCAN on a slab", "program": "dft"}, "notes": ["The cut leaves half of one plane on each side, and a face that ends in a whole plane can have very different values.", "The slab is bare and stoichiometric. A learned potential (PET-OMat) chose its cut and starting positions, from which r²SCAN relaxed it.", "The remaining notes are on the crystal's structure and ground state.", "r²SCAN can choose the wrong magnetic order, or give one to a crystal that really has none."], "caution": "Some of these results are doubtful; see the notes after them.", "structure": {"cell": {"a": 9.461, "b": 6.992, "c": 7.842, "beta": 116.26}, "sites": [["Ag", "2a", 0, 0, 0], ["Pd", "2c", 0, 0, 0.5], ["Zr", "4i", 0.4931, 0, 0.7638], ["F", "2d", 0, 0.5, 0.5], ["F", "4g", 0, 0.3361, 0], ["F", "4i", 0.2555, 0, 0.6539], ["F", "4i", 0.2767, 0, 0.1078], ["F", "8j", 0.0171, 0.2151, 0.3081]], "relaxed_in": "r²SCAN", "starting_structure": "a measured one from the Crystallography Open Database", "slab": {"atoms": 60, "thickness_A": 14.1, "surface_cell": {"a": 5.88, "b": 11.51, "gamma": 77.8}}}, "values": {"surface_energy_J_per_m2": null, "ionisation_energy_eV": null, "electron_affinity_eV": null}, "ground_state": {"method": "r²SCAN", "program": "dft", "energy_above_hull_meV_per_atom": 22, "magnetic_order": "antiferromagnetic"}, "notes_on_the_results": {"notes": ["More than 3.5 Å below the face, neighbouring atoms move 1.4 Å against each other as the slab relaxes, so it may no longer be a piece of this crystal. So its figures are unreliable, and none is given as a value.", "The cut breaks 6.0 Zr–F (2.15 Å) and 3.0 Ag–F (2.37 Å) bonds per nm², besides 6.0 Ag–F (2.79 Å) contacts, for the two new faces together.", "The remaining notes are on the crystal's structure and ground state.", "Without a U, the gap in r²SCAN of a compound with moments on an open d shell can be several times too narrow."], "on_the_method": {"known_error": "None applies, since it gives no value."}}, "run_times": {"this_property": ["The learned potential PET-OMat, first guess at the structure, which DFT may not use (30 atoms): 9 s on 4 vCPUs (AMD EPYC).", "The learned potential PET-OMat, screening and relaxations of candidate slabs, 4 runs: from 73 s (at most 96 atoms, 1 face) to 6.2 min (at most 200 atoms, 3 faces) on 16 vCPUs, summing to 15 min.", "r²SCAN relaxation in a fixed cell, 7 runs (spin-polarised, cell with vacuum): from 1.9 min (60 atoms, 9 k-points, 9 steps) to 6.3 min (150 atoms, 9 k-points, 5 steps) on 16 vCPUs (AMD EPYC), summing to 28 min.", "r²SCAN single point, 16 runs (spin-polarised): from 22 s (30 atoms, 36 k-points) to 4.4 min (90 atoms, 20 k-points, cell with vacuum) on 16 vCPUs (AMD EPYC), summing to 27 min.", "r²SCAN single point with band energies, 4 runs (spin-polarised): from 16 s (30 atoms, 20 k-points, bands at 1 k-point) to 7.3 min (90 atoms, 20 k-points, bands at 29 k-points, cell with vacuum) on 16 vCPUs (AMD EPYC), summing to 20 min.", "HSE06 single point with band energies (30 atoms, 20 k-points, bands at 9 k-points, spin-polarised): 1.9 min on 16 vCPUs (AMD EPYC).", "HSE06 single point, 3 runs (spin-polarised, cell with vacuum): from 4.0 min (60 atoms, 6 k-points) to 11 min (90 atoms, 4 k-points) on 16 vCPUs (AMD EPYC), summing to 21 min.", "Together these used 30 vCPU-hours.", "These runs were for 4 cuts of its faces together."]}}